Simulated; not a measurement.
{"formula": "BaSe", "space_group": "Fm-3m", "property": "an insulator's gap by self-consistent GW, with excitons in the screening", "method": {"name": "QSGW with the vertex, starting from the crystal as relaxed in r²SCAN+rVV10", "program": "VASP 6.6.1; our DFT code", "as_run": ["QSGW with the vertex, by VASP on top of our DFT code's G₀W₀, on the structure that r²SCAN+rVV10 relaxed in our DFT code, without spin–orbit coupling or phonons. Starting from HSE06, the levels and orbitals are iterated in both G and the screening, first plainly and then with the attraction between electrons and holes in the screening."], "by_quantity": ["band gap, least direct gap: QSGW with the vertex"], "in_general": "Quasiparticle self-consistent GW, with a vertex that adds the attraction between electrons and holes to its screening, and so removes most of plain QSGW's excess. A like method missed measured gaps by 0.3 eV on average over 101 crystals (Großmann and colleagues, 2025). Spin–orbit coupling and phonons, which both narrow gaps, are left out. Our DFT code calculates the first step and VASP the further cycles. Our own scripts extrapolate the first step in plane waves and k-points, add the cycles' change, corrected for their coarse mesh, and interpolate onto denser bands.", "caveats": ["The vertex's step is from 16 k-points, with 7 filled bands and 89 empty ones. The numerical error is about ±0.13 eV, its largest part from the vertex's bands and cycles."]}, "notes": ["QSGW with the vertex, by VASP on top of our DFT code's G₀W₀, on the structure that r²SCAN+rVV10 relaxed in our DFT code, without spin–orbit coupling or phonons. Starting from HSE06, the levels and orbitals are iterated in both G and the screening, first plainly and then with the attraction between electrons and holes in the screening.", "The attraction between electrons and holes makes the electrons screen more strongly, and that is what narrows the gap."], "values": {"band_gap_by_QSGW_with_the_vertex_in_eV": 3.73, "least_direct_gap_by_QSGW_with_the_vertex_in_eV": 3.96}, "structure": {"cell": {"a": 6.608}, "sites": [["Ba", "4a", 0, 0, 0], ["Se", "4b", 0.5, 0.5, 0.5]], "relaxed_in": "r²SCAN+rVV10", "starting_structure": "a measured one from the Crystallography Open Database"}, "notes_on_the_results": {"notes": ["Band gap by QSGW with the vertex: 3.73 eV, indirect, from Γ to X. The least direct gap is 3.96 eV, at X.", "Between the two edge states HSE06 gives a gap of 2.81 eV, one step of GW from it gives 3.80, QSGW gives 4.23 and QSGW with the vertex gives 3.73."], "on_the_method": {"uncertainty_of_the_calculation": {"band gap": "0.13 eV"}}}, "run_times": {"this_calculation": ["Our DFT code, G₀W₀@HSE06 quasiparticle energies with their ground state, 2 runs (2 atoms, 177 bands, 100 eV screening cutoff): 20 s (3×3×3 k-mesh) and 38 s (4×4×4 k-mesh) on 4 vCPUs (Intel Xeon).", "Our DFT code, G₀W₀@r²SCAN quasiparticle energies with their ground state, 4 runs (2 atoms, 2×2×2 k-mesh): from 2 s (177 bands, 100 eV screening cutoff) to 2.8 min (1,324 bands, 400 eV screening cutoff) on 4 vCPUs (Intel Xeon), summing to 3.5 min.", "Our DFT code, r²SCAN+rVV10 single point with band energies (2 atoms, 5×5×5 k-mesh, bands at 7 k-points): 2 s on 4 vCPUs (Intel Xeon)."]}}